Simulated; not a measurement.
{"what": "The passage of one Cu atom through graphene with a single C vacancy, at 6% biaxial tension.", "series": ["Metals through graphene with a single C vacancy, at 6% biaxial tension (the metal changes)", "Cu through graphene with a single C vacancy, under biaxial tension (the strain changes)"], "method": "Plane-wave PAW DFT in our DFT code, with a smooth cutoff about 450 eV, Gaussian smearing of 0.05 eV, a dipole correction and a search for lower electronic states at each minimum and top. Structures, and every value that names no other method, are from r²SCAN+rVV10 on a shifted 2×2 k-mesh, at its own lattice constant. The values of HSE06+rVV10, rev-vdW-DF2, RPBE are single points at those structures, and not their own minima or saddles. HSE06's rVV10 has our DFT code's own fitted damping. RPBE has no dispersion. Each value under energies includes the change that r²SCAN+rVV10 gave on a shifted 4×4 k-mesh. The periodic cell is neutral, with one guest, and the sheet free-standing, with no substrate, metal film or field. Energies are static, with no zero-point or thermal terms, and with collinear spin and no spin–orbit coupling.", "search": "The learned potential PET-MAD-S 1.6 proposed the structures: it dropped the atom on up to ten spots of each face (or of one, where they're alike) and put it at 16 random places in the sheet, all within 2.3 Å of the defect's middle, and relaxed 1 way through, of which 1 had its minima relaxed in DFT. The minima and tops given here were then relaxed in r²SCAN+rVV10, with every atom free and the cell fixed, the tops by a climbing elastic band. The atom was also dropped into the widest channel in r²SCAN+rVV10 itself. The path is the lowest over all those hops, which may be joined through copies by symmetry. Hops that looked far lower than the highest weren't climbed. No path was tried on which the atom stays behind in place of one of the sheet's, so a lower route may exist.", "lab_check": "The barriers are unchecked, as we found no measured one for a metal's passage through a known opening. Against related measurements, mostly on supported sheets or bulk crystals, r²SCAN+rVV10 missed two of our marks. Taking a top under the free atom's energy plus 0.3 eV as passable, it gave 4 of 5 reported outcomes (3 of them inferred with DFT's help), but not the only one that was blocked, Au at bilayer silica. For K on graphene it gave a binding 46% (0.46 eV) stronger, and a height just over 7% lower, than those on graphite, against marks of 25% and 7%. It met our marks on 6 bond lengths in graphene's holes (1.2% off on average; 4 are EXAFS fits of N-doped carbon powders) and on adatoms' sites and magnetism (5 of 6 right, but not Co's site).", "known_errors": "The search can miss a lower path or minimum. A second one, with other random starts and twice the effort, moved 5 of 58 random cases' barriers by over 0.1 eV: one down by 0.4 eV (53%), and four up by 8 to 14%. Another learned potential led DFT to a barrier over 0.1 eV lower in 2 of 27 (by 4 to 5%), and to such a deeper minimum in 1 of 28 (by 7% of its binding). Cells about twice as large moved 10 barriers by 0.05 eV on average (1.5% of their mean, but 45% of the smallest), and their binding energies by up to 7%, though the cases that depend most on the k-mesh weren't among them. In 4 cases VASP, on the same structures, differed by up to 0.02 eV in the barrier (at most 8%) and up to 0.13 eV in the binding energy (29% of that one).", "definitions": "A minimum counts if the guest has pulled none of the sheet's atoms from its place and lies within 3.1 Å of the defect's axis, or else only where no other was found. A landing is the lowest such one that an atom dropped from that side relaxed into, which can lie within the sheet, or at which the proposed paths stopped at over 0.5 Å from the middle on that side, if the way from there has the same top. A barrier is the path's top over that landing, so it leaves out the energy to get away again afterwards. The binding energy is the free atom's and the empty sheet's, less that of the deepest minimum that counts, which needn't lie on the path. A height is over the sheet's middle plane, as that lies about the atom. The solid metal is fcc Cu.", "empty_sheet": {"cell": "C71", "unstrained_lattice_constant_A": 2.455, "faces_are_alike": true, "widest_straight_channel_radius_to_the_nuclei_A": 1.75, "buckling_A": 0.0, "cell_moment_muB": {"r²SCAN+rVV10": 2.0, "HSE06+rVV10": 2.0, "rev-vdW-DF2": 2.0, "RPBE": 2.0}, "work_function_of_the_upper_face_eV": 4.76, "about": "This is the lowest form that was found from starts near the plain cut. One whose atoms have hopped to other sites could be lower.", "largest_move_as_the_opening_relaxed_A": 0.28}, "free_atom_moment_muB": {"r²SCAN+rVV10": 1.0, "HSE06+rVV10": 1.0, "rev-vdW-DF2": 1.0, "RPBE": 1.0}, "outcome": "In r²SCAN+rVV10 the opening holds the atom 4.6 eV more tightly than the perfect sheet does, so getting away costs more than passing.", "energies": {"barrier_from_above_eV": {"r²SCAN+rVV10": 0.22, "HSE06+rVV10": 0.22, "rev-vdW-DF2": 0.23, "RPBE": 0.3}, "binding_energy_eV": {"r²SCAN+rVV10": 5.49, "HSE06+rVV10": 5.05, "rev-vdW-DF2": 5.15, "RPBE": 4.44}, "top_over_the_free_atom_eV": {"r²SCAN+rVV10": -5.27, "HSE06+rVV10": -4.83, "rev-vdW-DF2": -4.92, "RPBE": -4.14}, "deepest_minimum_over_the_solid_metal_eV": {"r²SCAN+rVV10": -1.35}, "top_over_the_solid_metal_eV": {"r²SCAN+rVV10": -1.14}, "deepest_minimum_over_an_adatom_on_the_perfect_sheet_eV": {"r²SCAN+rVV10": -4.6, "HSE06+rVV10": -4.56, "rev-vdW-DF2": -4.52, "RPBE": -4.29}, "top_over_an_adatom_on_the_perfect_sheet_eV": {"r²SCAN+rVV10": -4.39, "HSE06+rVV10": -4.34, "rev-vdW-DF2": -4.29, "RPBE": -3.99}}, "agreement": {"barrier_from_above": "The 4 functionals span 0.08 eV (36% of r²SCAN+rVV10's value), and agree on the sign.", "binding_energy": "The 4 functionals span 1.05 eV (19% of r²SCAN+rVV10's value), and agree on the sign.", "top_over_the_free_atom": "The 4 functionals span 1.13 eV (21% of r²SCAN+rVV10's value), and agree on the sign."}, "rates": {"about": "log₁₀ of the passages a second of an atom at the upper landing, by Arrhenius's law with an assumed, and not calculated, attempt frequency of 10¹³ per second. It leaves out getting away on the far side, and the atom's leaving by easier ways.", "at_100_C": {"r²SCAN+rVV10": 10.0, "HSE06+rVV10": 10.0, "rev-vdW-DF2": 9.9, "RPBE": 8.9, "spread_in_decades": 1.1}, "at_400_C": {"r²SCAN+rVV10": 11.4, "HSE06+rVV10": 11.4, "rev-vdW-DF2": 11.3, "RPBE": 10.8, "spread_in_decades": 0.6}}, "landing_from_above": {"height_A": 0.62, "nearest_neighbours_A": {"C": [1.87, 1.87, 1.87]}, "guest_hirshfeld_moment_muB": 0.81, "guest_bader_charge_e": 0.68, "largest_move_of_a_sheet_atom_A": 0.1, "cell_moment_muB": {"r²SCAN+rVV10": 3.0, "HSE06+rVV10": 3.0, "rev-vdW-DF2": 3.0, "RPBE": 3.0}, "work_function_of_the_upper_face_eV": 4.68}, "top_of_the_path": {"height_A": -0.0, "nearest_neighbours_A": {"C": [1.82, 1.82, 1.82]}, "guest_hirshfeld_moment_muB": 0.76, "guest_bader_charge_e": 0.65, "largest_move_of_a_sheet_atom_A": 0.07, "cell_moment_muB": {"r²SCAN+rVV10": 3.0, "HSE06+rVV10": 3.0, "rev-vdW-DF2": 2.99, "RPBE": 3.0}, "work_function_of_the_upper_face_eV": 4.81, "energy_of_bending_the_sheet_alone_eV": 0.18}, "path": {"about": "From above to below, in r²SCAN+rVV10, without the finer mesh. Energies count from the landing from above, and the images' include the smearing's entropy.", "steps": [{"minimum_eV": 0.0, "height_A": 0.62, "nearest_neighbours_A": {"C": [1.87, 1.87, 1.87]}}, {"hop": "climbed", "top_eV": 0.22, "images_height_A": [0.62, 0.39, -0.0, -0.39, -0.62], "images_eV": [0.0, 0.07, 0.22, 0.07, 0.0], "images_cell_moment_muB": [3.0, 3.0, 3.0, 3.0, 3.0]}, {"minimum_eV": 0.0, "height_A": -0.62, "nearest_neighbours_A": {"C": [1.87, 1.87, 1.87]}}], "crosses_this_far_from_the_axis_A": 0.0}, "structures": {"about": "Cartesian positions in Å, from r²SCAN+rVV10, of the guest and of 24 of the sheet's atoms about its way.", "cell": [[15.612, 0.0, 0.0], [-7.806, 13.521, 0.0], [0.0, 0.0, 14.0]], "empty": ["C 1.52 -0.88 0.00", "C -1.30 2.32 0.00", "C 0.02 1.78 0.00", "C -1.31 3.82 0.00", "C 1.34 -2.29 0.00", "C 2.64 -3.04 0.00", "C 2.65 -0.02 0.00", "C 3.95 -0.77 0.00", "C 1.32 2.34 0.00", "C 2.62 1.53 0.00", "C 0.00 4.55 0.00", "C 1.32 3.83 0.00", "C 3.93 -2.27 0.00", "C 3.90 2.26 0.00", "C -3.96 -0.77 0.00", "C -3.94 -2.28 0.00", "C -2.65 -3.06 0.00", "C -2.66 -0.03 0.00", "C -1.53 -0.91 0.00", "C -3.90 2.25 0.00", "C -2.61 1.51 0.00", "C 0.00 -4.51 0.00", "C -1.36 -2.31 0.00", "C -0.01 -3.04 0.00"], "landing_from_above": ["Cu 0.00 0.00 0.67", "C 1.54 -0.89 0.10", "C -1.32 2.36 0.03", "C 0.00 1.78 0.10", "C -1.32 3.83 0.00", "C 1.38 -2.32 0.03", "C 2.66 -3.06 0.00", "C 2.70 -0.04 0.03", "C 3.98 -0.77 0.00", "C 1.32 2.36 0.03", "C 2.63 1.52 0.02", "C 0.00 4.56 -0.01", "C 1.32 3.83 0.00", "C 3.95 -2.28 -0.01", "C 3.91 2.26 0.00", "C -3.98 -0.77 0.00", "C -3.95 -2.28 -0.01", "C -2.66 -3.06 0.00", "C -2.70 -0.04 0.03", "C -1.54 -0.89 0.10", "C -3.91 2.26 0.00", "C -2.63 1.52 0.02", "C 0.00 -4.51 0.00", "C -1.38 -2.32 0.03", "C 0.00 -3.04 0.02"], "top_of_the_path": ["Cu 0.00 0.00 0.00", "C 1.58 -0.91 0.00", "C -1.32 2.37 0.00", "C 0.00 1.82 0.00", "C -1.33 3.85 0.00", "C 1.39 -2.33 0.00", "C 2.67 -3.07 0.00", "C 2.72 -0.04 0.00", "C 3.99 -0.77 0.00", "C 1.32 2.37 0.00", "C 2.64 1.52 0.00", "C 0.00 4.57 0.00", "C 1.33 3.85 0.00", "C 3.96 -2.28 0.00", "C 3.91 2.26 0.00", "C -3.99 -0.77 0.00", "C -3.96 -2.28 0.00", "C -2.67 -3.07 0.00", "C -2.72 -0.04 0.00", "C -1.58 -0.91 0.00", "C -3.91 2.26 0.00", "C -2.64 1.52 0.00", "C 0.00 -4.52 0.00", "C -1.40 -2.33 0.00", "C 0.00 -3.05 0.00"]}, "run_times": ["relaxation with r²SCAN+rVV10 in our DFT code (2 atoms): 4 s on 8 vCPUs (AMD EPYC).", "starting structures, relaxed by the learned potential PET-MAD-S 1.6 (71 atoms): 57 s on 4 vCPUs (AMD EPYC).", "r²SCAN+rVV10 relaxations in our DFT code, with searches for lower electronic states, 17 runs (71 to 72 atoms): 136 to 431 s each on 16 vCPUs (AMD EPYC).", "a search for resting places and paths, by the learned potential PET-MAD-S 1.6 (72 atoms): 165 s on 8 vCPUs (AMD EPYC).", "r²SCAN+rVV10 climbing elastic band in our DFT code, with a search for lower electronic states at its top (72 atoms): 521 s on 16 vCPUs (AMD EPYC).", "single points in our DFT code, with searches for lower electronic states, by r²SCAN+rVV10, rev-vdW-DF2, RPBE, 4 runs (1 to 72 atoms): 31 to 636 s each on 16 vCPUs (AMD EPYC).", "HSE06+rVV10 single point in our DFT code, started from r²SCAN+rVV10's, with searches for lower electronic states, 4 runs (1 to 72 atoms): 22 to 37 s each on one H200.", "single points in our DFT code, with searches for lower electronic states, by r²SCAN+rVV10 (71 atoms): 161 s on 16 vCPUs (AMD EPYC).", "r²SCAN+rVV10 relaxation of the solid metal in our DFT code (1 atoms): 8 s on 8 vCPUs (AMD EPYC)."]}